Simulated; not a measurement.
{"formula": "Co2SiO4", "space_group": "Pnma", "property": "the elastic constants, and the bulk, shear and Young's moduli", "method": {"name": "small strains, starting from the crystal as relaxed in revPBE", "program": "our DFT code", "run_in": "revPBE", "as_run": ["Our DFT code strained the relaxed crystal, in revPBE."], "in_general": "The cell is strained slightly along each independent direction, its atoms are relaxed, and the elastic constants are read from the stresses, in the ground state's own method and magnetic order. The moduli are Hill's means for a dense polycrystal at 0 K. They say how a perfect crystal gives at first, and nothing of when it yields or breaks. Our DFT code, VASP or ABINIT gives the forces and stresses, and our own scripts fit the constants to them. Outside our DFT code they also relax the atoms, and they correct VASP's stress for its cutoff."}, "notes": ["Our DFT code strained the relaxed crystal, in revPBE."], "caution": "Some of these results are doubtful; see the notes after them.", "values": {"bulk_modulus_in_GPa": null, "shear_modulus_in_GPa": null, "Young's_modulus_in_GPa": null}, "structure": {"cell": {"a": 10.484, "b": 6.028, "c": 4.865}, "sites": [["Co", "4a", 0, 0, 0], ["Co", "4c", 0.2208, 0.25, 0.493], ["Si", "4c", 0.4047, 0.25, 0.9273], ["O", "4c", 0.0508, 0.25, 0.7154], ["O", "4c", 0.4081, 0.25, 0.265], ["O", "8d", 0.1648, 0.5315, 0.2814]], "relaxed_in": "revPBE", "starting_structure": "a measured one from the Crystallography Open Database"}, "notes_on_the_results": {"notes": ["Stiffness: a strain of about 1% moves atoms by up to 0.05 Å, which gains up to 9 meV per atom, so the crystal is unstable or nearly so, and there are no reliable elastic constants.", "A linear fit to the stresses all the same gives, in GPa, C₁₁ = 117, C₁₂ = 79.9, C₁₃ = 99.8, C₂₂ = 188, C₂₃ = 110, C₃₃ = 294, C₄₄ = 38.7, C₅₅ = 47.5, C₆₆ = 11.0 (atoms relaxed under strains of about 1%, x along a and y in the plane of a and b). Hill's mean of those gives a bulk modulus of 119 GPa and a shear modulus of 33.4 GPa. These numbers may be far off, and don't count as results."]}, "run_times": {"this_calculation": ["Our DFT code, revPBE relaxation in a fixed cell for the elastic constants, 7 runs (28 atoms, 720 k-points, spin-polarised): from 9.3 min (6 steps) to 80 min (8 steps) on 16 vCPUs, summing to 4.2 h.", "Our DFT code, revPBE relaxation in a fixed cell for the elastic constants, with its SCF unconverged, 3 runs (28 atoms, 720 k-points, spin-polarised): 18 to 27 min each on 16 vCPUs (AMD EPYC), summing to 65 min.", "Our DFT code, revPBE single point for the elastic constants (28 atoms, 720 k-points, spin-polarised): 3.5 min on 16 vCPUs (AMD EPYC).", "Together these used 85 vCPU-hours."]}}